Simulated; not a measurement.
{"formula": "BaTiO3", "space_group": "P4mm", "property": "a dopant's or impurity's charge states, levels and formation energy", "of": {"defect": "Sb on Ba's site"}, "series": ["Guests on Ba's site in BaTiO3 (P4mm)", "Sb on Ba's site in different crystals"], "results": {"r²SCAN": {"method": {"name": "r²SCAN supercell at one k-point, searched from several starting structures in PBEsol, corrected for its size, and set against HSE06's band edges, with the energies of the states that are stable or nearly so from a larger supercell of 130 atoms", "program": "VASP 6.6.1 for the supercells and the alignment of the band edges, and our DFT code for the host's permittivities, gap in HSE06 and competing phases, with our own scripts for the search, the relaxations and the size correction", "known_error": "As it's run here, against 16 measured levels of s and p elements on a site (12 in Si or Ge), this method was 0.09 eV off on average, or 7% of the gap (34% at worst), where guessing mid-gap is 31% off. That passed our mark. It gave no value for 2 more. The tests of the method as it's run here weren't blind: the calculation, and our rules for which values count, were refined after results on those cases had been seen, though nothing was fitted to them. Formation energies were checked only for 8 interstitial 3d metals in Si, and were 0.43 eV (16%) from measured ones on average, and mostly too low.", "formation_energies": "They are VASP's, all raised by 0.13 eV, which is our DFT code's difference from it on single points at a charge of +1, each with its own elements. That is because VASP's PAW files here are lighter."}, "values": {"host_band_gap_in_HSE06_eV": 3.31, "stable_charges": [3, 1], "further_charges_may_be_stable": true, "transition_levels": [{"charges": "+3/+1", "above_valence_band_eV": 0.67, "below_conduction_band_eV": 2.64}], "formation_energy_with_fermi_level_at_valence_band_top_eV": {"+3": -3.58, "+2": -2.78, "+1": -2.24}, "formation_energy_with_fermi_level_in_mid_gap_eV": -0.58, "growth_for_these_energies": {"favours_the_defect": "most", "chemical_potentials_from_elements_at_0_K_eV": {"Sb": 0.0, "Ba": -4.52}, "in_equilibrium_with": ["elemental Sb", "solid BaSb₂O₆ from the Materials Project", "solid Ba₄Ti₁₃O₃₀ from the Materials Project"]}}, "bader_charges": {"method": "Bader's partition of r²SCAN's density in our DFT code, on VASP's structures and spins, in units of e. They are usually much smaller than formal charges.", "by_the_cell's_charge": {"+3": {"guest": 2.82, "atom_that_it_replaces": 1.57, "nearest_neighbours": [{"element": "O", "count": 6, "mean_charge": -1.26, "in_the_perfect_crystal": -1.29}]}, "+1": {"guest": 1.97, "atom_that_it_replaces": 1.57, "nearest_neighbours": [{"element": "O", "count": 4, "mean_charge": -1.33, "in_the_perfect_crystal": -1.3}]}}}, "second_code": {"method": "Our DFT code repeated the stable states in r²SCAN as single points on VASP's structures and spins, with its own PAW files and its own energies of the elements. It then searched each for a lower electronic state, with the spin free and the atoms held. The structures, the band edges, any change in a larger supercell and any hydrogen-like estimate are taken from the first calculation, so those aren't checked.", "levels_above_valence_band": {"(+3/+1)": {"VASP_eV": 0.67, "dft_eV": 0.71, "difference_as_percent_of_the_gap": 1.2}}, "formation_energy_from_the_elements_in_mid_gap": {"VASP_eV": 3.81, "dft_eV": 3.94, "difference_as_percent": 3.3}, "search_by_charge": {"+3": "It found no state more than 0.05 eV lower.", "+1": "It found no state more than 0.05 eV lower."}}, "g0w0": {"method": "Our DFT code ran G₀W₀ from r²SCAN, without spin–orbit coupling, on the host's own cell, with a k-mesh of 4×4×4, and on the defect's closed shells, with the supercell's 60 sites and one k-point. A closed shell's quasiparticle gives the level with the atoms held, and our own code corrects that for the cell's size, taking its charge as a point. VASP's energy of the relaxation that follows is added where an electron leaves, and subtracted where one arrives. A level that takes several electrons at once is the mean of its steps. These levels weren't converged in the cell's size or checked against measurements, and a d or f level can depend strongly on the functional from which G₀W₀ starts.", "host's_gap_eV": 3.32, "levels": {"(+3/+1)": {"r²SCAN's_level_as_percent_of_HSE06's_gap": 20, "G₀W₀'s_level_above_its_valence_band_eV": 0.38, "as_percent_of_its_gap": 11, "steps": [{"from_charge": 3, "to_charge": 2, "G₀W₀'s_level_with_the_atoms_held_eV": 2.38, "r²SCAN's_relaxation_energy_eV": 1.67, "change_in_a_larger_supercell_eV": -0.04}, {"from_charge": 1, "to_charge": 2, "G₀W₀'s_level_with_the_atoms_held_eV": -0.35, "r²SCAN's_relaxation_energy_eV": 0.47, "change_in_a_larger_supercell_eV": -0.04}]}}}}, "HSE06": {"method": {"name": "HSE06 supercell at one k-point, with the atoms relaxed from where r²SCAN left them after a search in PBEsol, and corrected for its size, with r²SCAN's changes of energy in a larger supercell of 130 atoms", "program": "Our DFT code, after the semilocal runs in VASP 6.6.1, with our own scripts for the search, the relaxations and the size correction", "known_error": "As it's run here, against 18 measured levels of s and p elements on a site (13 in Si or Ge), this method was 0.08 eV off on average, or 9% of the gap (36% at worst), and mostly too high, where guessing mid-gap is 32% off. That passed our mark. The tests of the method as it's run here weren't blind: the calculation, and our rules for which values count, were refined after results on those cases had been seen, though nothing was fitted to them."}, "values": {"host_band_gap_eV": 3.35, "stable_charges": null, "transition_levels": [{"charges": "+3/+1", "above_valence_band_eV": 0.64, "below_conduction_band_eV": 2.71}, {"charges": "+1/0", "above_valence_band_eV": null, "below_conduction_band_eV": null}]}}, "DD-RSH-CAM": {"method": {"name": "DD-RSH-CAM supercell at one k-point, with the atoms relaxed from where r²SCAN left them after a search in PBEsol, and corrected for its size, with r²SCAN's changes of energy in a larger supercell of 130 atoms", "program": "Our DFT code, after the semilocal runs in VASP 6.6.1, with our own scripts for the search, the relaxations and the size correction", "known_error": "As it's run here, against 16 measured levels of s and p elements on a site (13 in Si or Ge), this method was 0.10 eV off on average, or 10% of the gap (42% at worst), and mostly too high, where guessing mid-gap is 31% off. That passed our mark. It gave no value for 2 more. The tests of the method as it's run here weren't blind: the calculation, and our rules for which values count, were refined after results on those cases had been seen, though nothing was fitted to them."}, "values": {"host_band_gap_eV": 4.31, "stable_charges": null, "transition_levels": [{"charges": "+3/+1", "above_valence_band_eV": 1.14, "below_conduction_band_eV": 3.18}, {"charges": "+1/0", "above_valence_band_eV": null, "below_conduction_band_eV": null}]}}}, "formation_energy_from_the_elements_in_mid_gap": {"about": "The guest comes from its element at 0 K, and any atom that it replaces returns to its own, so no compound limits their chemical potentials. The Fermi level is in the middle of HSE06's gap, and each method has its own lowest charge there. The elements have r²SCAN's structures and magnetic orders in each method, but for weak moments and moves worth under 0.05 eV, and any change that r²SCAN found in a larger supercell is added in each. Unless it's noted otherwise, the r²SCAN and rev-vdW-DF2 values are VASP's, shifted by our DFT code's difference from it on single points in r²SCAN. The HSE06 value comes from the same code and supercells as its levels, with no dispersion forces. The rev-vdW-DF2 value comes from single points in VASP on r²SCAN's structures and spins, at each charge within 0.5 eV of the lowest in r²SCAN. HSE06's and rev-vdW-DF2's formation energies haven't been checked against measurements.", "r²SCAN": {"program": "VASP, shifted towards our DFT code", "charge": 1, "energy_eV": 3.94}, "HSE06": {"program": "our DFT code", "charge": 1, "energy_eV": 3.65, "by_charge_with_fermi_level_at_valence_band_top_eV": {"+3": 0.7, "+1": 1.98}}, "rev-vdW-DF2": {"program": "VASP, shifted towards our DFT code", "charge": 1, "energy_eV": 3.92}, "agreement": {"on_the_sign": "they agree", "spread_eV": 0.29, "spread_as_percent_of_the_mean_size": 8}}, "explaining_quantities": {"about": "These are for the first supercell, and the charges that came out stable, except those whose energy is only an estimate. Each functional relaxes from the last one's structure, and stops once it's predicted to gain under 8 meV more (16 in r²SCAN, after its first step), so distances may be a few hundredths of an Å off its own minimum, or still the last one's. One k-point can split bonds that should be equal, by as much as 6% for a soft centre in a narrow gap, and so a splitting of that size doesn't show a real distortion. A guest's move off its site may be false too. Orbitals are Kohn–Sham ones at the supercell's one k-point, which misses the band edges, and count from that functional's own valence-band top with no correction for the cell's charge, so they aren't transition levels. The nearest atoms needn't all be bonded.", "host_band_edges_on_r²SCAN's_structure_with_the_mean_potentials_aligned": {"r²SCAN": {"valence_band_top_eV": 0.0, "conduction_band_bottom_eV": 2.18}, "HSE06": {"valence_band_top_eV": -0.72, "conduction_band_bottom_eV": 2.58}}, "r²SCAN": {"moments_and_shares": "within VASP's atomic spheres", "nearest_atoms_of_the_replaced_atom_Å": {"O": [2.8, 2.8, 2.81, 2.81, 2.81, 2.81, 2.81, 2.81, 2.91, 2.91, 2.92, 2.92]}, "by_charge": {"+3": {"nearest_atoms_Å": {"O": [1.98, 2.09, 2.1, 2.11, 2.12, 3.3, 3.31], "Ti": [3.04, 3.05, 3.39, 3.41]}, "guest_off_its_site_Å": 0.95, "largest_move_of_a_host_atom_Å": 0.7, "the_cell's_moment_μB": 0, "highest_filled_orbital": {"eV": -0.39, "percent_on_the_guest": 0}, "lowest_empty_orbital": {"eV": 1.35, "percent_on_the_guest": 32}}, "+1": {"nearest_atoms_Å": {"O": [2.12, 2.12, 2.14, 2.14, 2.94, 2.96, 2.97, 2.99], "Ti": [3.21, 3.21, 3.23, 3.23]}, "guest_off_its_site_Å": 0.74, "largest_move_of_a_host_atom_Å": 0.22, "the_cell's_moment_μB": 0, "highest_filled_orbital": {"eV": -0.21, "percent_on_the_guest": 26}, "lowest_empty_orbital": {"eV": 2.53, "percent_on_the_guest": 0}}}}, "HSE06": {"moments_and_shares": "Hirshfeld's and Voronoi's, in our DFT code", "nearest_atoms_of_the_replaced_atom_Å": {"O": [2.78, 2.79, 2.79, 2.79, 2.81, 2.81, 2.82, 2.82, 2.93, 2.93, 2.93, 2.94]}, "by_charge": {"+3": {"is_settled": false, "nearest_atoms_Å": {"O": [1.97, 2.06, 2.06, 2.08, 2.08, 2.1, 3.34, 3.35], "Ti": [3.04, 3.05, 3.4], "Ba": [3.43]}, "guest_off_its_site_Å": 0.97, "largest_move_of_a_host_atom_Å": 0.74, "the_cell's_moment_μB": 0, "highest_filled_orbital": {"eV": -0.48, "percent_on_the_guest": 0}, "lowest_empty_orbital": {"eV": 2.76, "percent_on_the_guest": 32}}, "+1": {"is_settled": false, "nearest_atoms_Å": {"O": [2.11, 2.12, 2.13, 2.14, 2.98, 3.0, 3.0, 3.02], "Ti": [3.22, 3.22, 3.23, 3.24]}, "guest_off_its_site_Å": 0.76, "largest_move_of_a_host_atom_Å": 0.21, "the_cell's_moment_μB": 0, "highest_filled_orbital": {"eV": 0.02, "percent_on_the_guest": 33}, "lowest_empty_orbital": {"eV": 3.77, "percent_on_the_guest": 0}}}}, "DD-RSH-CAM": {"moments_and_shares": "Hirshfeld's and Voronoi's, in our DFT code", "nearest_atoms_of_the_replaced_atom_Å": {"O": [2.78, 2.79, 2.79, 2.79, 2.81, 2.81, 2.82, 2.82, 2.93, 2.93, 2.93, 2.94]}, "by_charge": {"+3": {"is_settled": false, "nearest_atoms_Å": {"O": [1.97, 2.05, 2.06, 2.08, 3.36, 3.37], "Ti": [3.05, 3.06, 3.41], "Ba": [3.44]}, "guest_off_its_site_Å": 0.97, "largest_move_of_a_host_atom_Å": 0.75, "the_cell's_moment_μB": 0, "highest_filled_orbital": {"eV": -0.47, "percent_on_the_guest": 0}, "lowest_empty_orbital": {"eV": 3.65, "percent_on_the_guest": 32}}, "+1": {"is_settled": false, "nearest_atoms_Å": {"O": [2.1, 2.1, 2.12, 2.12, 2.99, 3.0, 3.01, 3.02], "Ti": [3.21, 3.22, 3.22, 3.23]}, "guest_off_its_site_Å": 0.77, "largest_move_of_a_host_atom_Å": 0.21, "the_cell's_moment_μB": 0, "highest_filled_orbital": {"eV": 0.27, "percent_on_the_guest": 38}, "lowest_empty_orbital": {"eV": 4.78, "percent_on_the_guest": 0}}}}}, "structure": {"host": {"relaxed_in": "r²SCAN", "relaxed_by": "our DFT code", "cell": {"a": 3.972, "c": 4.113}, "sites": [["Ba", "1a", 0, 0, 0], ["Ti", "1b", 0.5, 0.5, 0.4818], ["O", "1b", 0.5, 0.5, 0.0394], ["O", "2c", 0.5, 0, 0.5223]], "starting_structure": "a measured one from the Crystallography Open Database"}, "defect_in_r²SCAN": {"supercell_vectors_Å": [[-3.972, -7.944, -4.113], [3.972, -7.944, 4.113], [-7.944, 3.972, 4.113]], "the_16_nearest_atoms_from_the_guest_by_charge_Å": {"+3": [["O", 0.01, -1.56, -1.22], ["O", -1.76, 0.3, -1.06], ["O", 1.78, 0.31, -1.06], ["O", -1.42, -1.16, 1.02], ["O", 0.01, 1.99, -0.68], ["O", 1.47, -1.16, 1.01], ["Ti", -2.08, -1.7, -1.41], ["Ti", 2.11, -1.69, -1.4], ["O", -2.04, 2.38, 1.03], ["O", 2.05, 2.37, 1.03], ["Ti", 2.02, 2.42, -1.23], ["Ti", -2.03, 2.45, -1.24], ["Ba", 0.01, 0.41, -3.4], ["O", 0.05, -1.57, 3.26], ["Ba", 0.01, -3.59, 0.87], ["O", -1.99, 0.47, 3.12]], "+1": [["O", -1.8, 0.02, -1.11], ["O", 0.01, -1.81, -1.11], ["O", 0.02, 1.83, -1.11], ["O", 1.84, 0.01, -1.11], ["O", -1.99, -1.99, 0.87], ["O", 2.01, -1.99, 0.88], ["O", -1.99, 2.02, 0.88], ["O", 2.02, 2.02, 0.88], ["Ti", -2.04, -2.06, -1.38], ["Ti", 2.05, 2.06, -1.37], ["Ti", 2.08, -2.04, -1.38], ["Ti", -2.06, 2.07, -1.38], ["Ba", 0.01, 0.02, -3.46], ["O", 0.02, -2.0, 2.9], ["O", -2.0, 0.03, 2.91], ["O", 0.02, 2.04, 2.89]]}}}, "notes": {"on all the methods": ["By its imaginary polar vibration the perfect crystal would distort at 0 K, and these numbers are for the undistorted form.", "Charges from +3 to +1 were calculated, in a supercell of 60 atoms whose images lie 9.8 Å apart. There, at one mean-value k-point, away from Γ, VASP relaxed 54 defect structures with PBEsol, and then, with r²SCAN, the best at each charge that the defect held. A relaxation stops, often at its first step in the second functional, once it is predicted to gain under 4 meV more in the first or 8 meV in the second (16 after its first step), and that gain is counted. One that runs out of steps may have up to 50 meV left. The size correction (after Kumagai and Oba) uses a static permittivity taken as 21 to over 200 by axis. In our DFT code's perturbation theory with r²SCAN a polar vibration is imaginary, at 130i cm⁻¹, so the crystal has no static permittivity of its own, and that vibration is taken as real and very soft. Of the structures in PBEsol, 36 began from random distortions, at charges of +3, +2 and +1, and eight of these came to no usable end. Where PBEsol left other forms near the best there, the lowest few were relaxed in r²SCAN too. Last, three in PBEsol began from the best structure of a nearby charge. That stage found no clearly lower state that is counted.", "Only the nearest neighbours are listed, so longer bonds may be left out.", "Every value leaves out spin–orbit coupling, which in r²SCAN hardly changes the host's gap.", "The host was relaxed with its symmetry kept. On a coarser k-mesh that both codes took, VASP's gap with the supercell's PAW files differs from our DFT code's in HSE06 by −0.095 eV (−2.9%), and in DD-RSH-CAM by −0.104 eV (−2.4%). The conduction-band bottom is set by our DFT code's gap, so depths below it from VASP's cells would change by as much against VASP's own.", "DD-RSH-CAM's share of exact exchange comes from the electronic permittivity in r²SCAN, and wasn't made self-consistent. Fitted to the screening in the random-phase approximation on r²SCAN's bands, its inverse range is 1.45 Å⁻¹.", "The search can still miss a lower structure. In 91 settled defects of a random sample, twelve further random starting structures at each charge that they held lowered the least energy at some Fermi level by over 0.1 eV in 11, in r²SCAN's first supercell. The median of those falls was 0.4 eV (17% of the gap), and the largest 1.9 eV. Counting unstable charges too, 27 of 424 states fell by over 0.1 eV. This record's values include no such further random structures.", "To scale any error here, 0.1 eV is 3% of this crystal's gap in HSE06. The tests and other runs of ours that the methods' notes cite mostly used earlier builds of the programs."], "on r²SCAN": ["Aligned by the mean electrostatic potential, HSE06's valence-band top lies 0.73 eV below r²SCAN's, and its conduction-band bottom 0.40 eV above r²SCAN's, whose gap is 2.18 eV with the supercell's settings. Unless it is said below, a deep level stays put while those edges move, so its depth changes by that edge's shift.", "With r²SCAN, VASP also relaxed the states that are stable or nearly so in a larger supercell, of 130 atoms whose images lie 12.6 Å apart, and corrected them likewise. That changed their energies by 0.00 eV at +3 and −0.08 eV at +1. One more state was run in that cell, but at a charge of +2, a carrier that was held in the first cell didn't stay localised there by our test, which can be too strict, so its energy is less sure. The results include those changes, while the structures and the relaxation that follows a capture are the first cell's. Any other charge takes the change of the nearest one that was repeated. Counting from the valence-band top, the first cell alone gave (+3/+1) at 0.71 eV; (+1/0) not settled.", "The level (+3/+1) takes more than one electron at once (negative U), and there the charge +2 lies 0.13 eV higher. It isn't known whether the defect can turn negative.", "At a charge of +3, it has 6 O at 1.98 to 2.12 Å, where Ba had 12 O at 2.79 to 2.93 Å (of which 6 O are now 3.30 to 3.86 Å away), and lies 0.9 Å off the site. At a charge of +1, it has 8 O at 2.12 to 2.99 Å, where Ba had 12 O at 2.79 to 2.93 Å (of which 4 O are now 3.53 Å away), and lies 0.7 Å off the site.", "The following capture's numbers are only for information, and aren't settled, since a carrier didn't stay localised in the larger supercell. At a charge of +3 the defect can capture an electron from the conduction-band bottom, which frees 2.51 eV. The atoms then move, by 6.9 amu^½ Å in mass-weighted distance, and give 1.67 eV to phonons, so the emission peaks at 0.84 eV. Of that relaxation, 0.27 eV is the correction for the cell's size, mostly for the ions' polarisation beyond it. The motion and its forces are only those within the cell. By the forces that set off that motion, the phonons' mean energy is 46 meV, and so the Huang–Rhys factor is 36. That makes the band 0.65 eV wide at half its height in the cold, and 0.77 eV at 300 K. The two states' parabolas cross 0.11 eV up, which is the classical barrier to capture without light. Any error in HSE06's gap passes into these energies. This capture is at the level (+3/+2), 0.80 eV above the valence-band top and 2.51 eV below the conduction-band bottom. That isn't among the levels above, since the state at a charge of +2 misses being stable by 0.13 eV where it comes nearest. In that state, with one unpaired electron, it has 7 O at 2.05 to 2.97 Å, where Ba had 12 O at 2.79 to 2.93 Å (of which 5 O are now 3.03 to 3.64 Å away), and lies 0.9 Å off the site.", "These further numbers aren't settled. With a calculated band mass of 0.67 free-electron masses, a hydrogen-like model would bind the electron at a charge of 0 by under 0.01 eV.", "No charge more negative than +1 was calculated. The defect may rearrange again to take more carriers, so which of those are stable isn't known.", "These numbers aren't settled, and are only for information. With the Fermi level at the valence-band top, the formation energy came out at 1.07 eV or less at a charge of 0. A bound isn't a run's energy, but that of the next charge with a weakly bound carrier added.", "O₂ is taken as no richer than at 1000 K and 1 bar, and all else is at 0 K. With the Fermi level less than 2.24 eV above the valence-band top its energy is below zero, so it would form until it had pushed the Fermi level back.", "The level (+3/+1) lies inside r²SCAN's own valence band, and would leave the gap if it moved with that edge to HSE06's. In such a compound of Ti, HSE06's gap may be too wide as well as too narrow, and the levels' depths err with it. The edges' error also passes into the formation energies of charged states, and of those with a shallow or localised carrier.", "The chemical potentials rest on energies at 0 K in r²SCAN, by our DFT code, of the elements, the host and any competing phases, each relaxed within its symmetry and searched for lower magnetic states in small cells. Those phases were picked from lists of known and predicted crystals by earlier calculations and learned potentials' estimates, so one may have been missed. Unmeasured cells that seem to be only the host with a little of the guest weren't counted."], "on HSE06": ["Our DFT code then relaxed the perfect cell and three of the defect's structures in HSE06, on the same lattice. The perfect cell's atoms moved by up to 0.03 Å, which gained 0.16 eV, and the defect's structures were given the same moves beforehand. The valence-band top and the gap of 3.35 eV are HSE06's by our DFT code for the crystal's own cell, whose atoms were relaxed likewise, but on a k-mesh and with its symmetry kept. That widened the gap by 0.04 eV.", "The study in r²SCAN has these doubts. No charge more negative than +1 was calculated. The defect may rearrange again to take more carriers, so which of those are stable isn't known. The hybrid started only from its structures, so a level beside a charge of 0 isn't settled here either.", "At each structure's end our DFT code searched for a lower electronic state, with the net spin free. The atoms were held in that search, so it can miss a state that is lower only once they have moved. For the states that count it found none more than 0.03 eV lower.", "With r²SCAN, VASP also relaxed the states that are stable or nearly so in a larger supercell, of 130 atoms whose images lie 12.6 Å apart, and corrected them likewise. That changed their energies by 0.00 eV at +3 and −0.08 eV at +1. One more state was run in that cell, but at a charge of +2, a carrier that was held in the first cell didn't stay localised there by our test, which can be too strict, so its energy is less sure. HSE06 wasn't run in that cell, and its energies at those charges are given the same changes. Any other charge takes the change of the nearest one that was repeated.", "As the Fermi level rises through the gap, the defect's charge seems to go from +3 to +1, then 0. (+3/+1) lies 0.64 eV above the valence-band top and 2.71 eV below the conduction-band bottom. It takes more than one electron at once (negative U), and there the charge +2 lies 0.15 eV higher. (+1/0) isn't settled: at a charge of 0, its electron might trap itself in so polar a crystal, and no distortion that would trap it was calculated. It isn't known whether the defect can turn negative.", "Counting from the valence-band top, the study from r²SCAN's energies, in HSE06's gap of 3.31 eV on r²SCAN's structure, has (+3/+1) at 0.67 eV; (+1/0) not settled. Not all of that study's levels are settled.", "At a charge of +3, it has 6 O at 1.97 to 2.10 Å, where Ba had 12 O at 2.78 to 2.94 Å (of which 6 O are now 3.34 to 3.90 Å away), and lies 1.0 Å off the site, and 3 O atoms have moved 0.7 Å towards the defect's site. At a charge of +1, it has 8 O at 2.11 to 3.02 Å, where Ba had 12 O at 2.78 to 2.94 Å (of which 4 O are now 3.57 Å away), and lies 0.8 Å off the site.", "The defect's own relaxation in HSE06 gained 0.12 eV at +3, 0.10 eV at +2 and 0.03 eV at +1.", "The following capture's numbers are only for information, and aren't settled, since one of its two states isn't counted as stable. At a charge of +3 the defect can capture an electron from the conduction-band bottom, which frees 2.56 eV. Of that relaxation, 0.30 eV is the correction for the cell's size, mostly for the ions' polarisation beyond it. The motion and its forces are only those within the cell. By the forces that set off that motion, the phonons' mean energy is 47 meV, and so the Huang–Rhys factor is 44. That makes the band 0.74 eV wide at half its height in the cold, and 0.87 eV at 300 K. The two states' parabolas cross 0.03 eV up, which is the classical barrier to capture without light. Any error in HSE06's gap passes into these energies. This capture is at the level (+3/+2), 0.79 eV above the valence-band top and 2.56 eV below the conduction-band bottom. That isn't among the levels above, since the state at a charge of +2 misses being stable by 0.15 eV where it comes nearest. In that state, with one unpaired electron and 42% of the atoms' spin on one Sb, it has 5 O at 2.00 to 3.00 Å, where Ba had 12 O at 2.78 to 2.94 Å (of which 7 O are now 3.02 to 3.68 Å away), and lies 0.9 Å off the site.", "In such a compound of Ti, HSE06's gap may be too wide as well as too narrow, and the levels' depths err with it."], "on DD-RSH-CAM": ["Our DFT code then relaxed the perfect cell and three of the defect's structures in DD-RSH-CAM, on the same lattice. The perfect cell's atoms moved by up to 0.04 Å, which gained 0.24 eV, and the defect's structures were given the same moves beforehand. The valence-band top and the gap of 4.31 eV are DD-RSH-CAM's by our DFT code for the crystal's own cell, whose atoms were relaxed likewise, but on a k-mesh and with its symmetry kept. That widened the gap by 0.05 eV. DD-RSH-CAM's share of exact exchange falls from 100% at short range to 18% at long range, which is the inverse of the crystal's electronic permittivity, and is half way between at 0.3 Å. Where a band edge is made of d levels whose shell isn't full, DD-RSH-CAM's gap can be far too wide: by 1 to 3 eV in the monoxides from MnO to NiO (Liu et al., 2020, J. Phys.: Condens. Matter 32, 015502). In our tests it is 0.7 eV too wide in TiO₂, whose shell is empty, and in LiCoO₂, whose cobalt has no moment, it is 6.5 eV where HSE06 gives 4.2.", "The study in r²SCAN has these doubts. No charge more negative than +1 was calculated. The defect may rearrange again to take more carriers, so which of those are stable isn't known. The hybrid started only from its structures, so a level beside a charge of 0 isn't settled here either.", "At each structure's end our DFT code searched for a lower electronic state, with the net spin free. The atoms were held in that search, so it can miss a state that is lower only once they have moved. For the states that count it found none more than 0.03 eV lower.", "With r²SCAN, VASP also relaxed the states that are stable or nearly so in a larger supercell, of 130 atoms whose images lie 12.6 Å apart, and corrected them likewise. That changed their energies by 0.00 eV at +3 and −0.08 eV at +1. One more state was run in that cell, but at a charge of +2, a carrier that was held in the first cell didn't stay localised there by our test, which can be too strict, so its energy is less sure. DD-RSH-CAM wasn't run in that cell, and its energies at those charges are given the same changes. Any other charge takes the change of the nearest one that was repeated.", "As the Fermi level rises through the gap, the defect's charge seems to go from +3 to +1, then 0. (+3/+1) lies 1.14 eV above the valence-band top and 3.18 eV below the conduction-band bottom. It takes more than one electron at once, but there the charge +2 lies 0.09 eV higher, so near that a negative U isn't shown. (+1/0) isn't settled: at a charge of 0, its electron might trap itself in so polar a crystal, and no distortion that would trap it was calculated. It isn't known whether the defect can turn negative.", "Counting from the valence-band top, the study from r²SCAN's energies, in HSE06's gap of 3.3 eV, has (+3/+1) at 0.67 eV; (+1/0) not settled. That puts (+3/+1) 2.64 eV below HSE06's conduction-band bottom. Not all of that study's levels are settled.", "At a charge of +3, it has 6 O at 1.97 to 2.08 Å, where Ba had 12 O at 2.77 to 2.95 Å (of which 6 O are now 3.36 to 3.92 Å away), and lies 1.0 Å off the site, and 3 O atoms have moved 0.7 Å towards the defect's site. At a charge of +1, it has 7 O at 2.10 to 3.01 Å, where Ba had 12 O at 2.77 to 2.95 Å (of which 5 O are now 3.02 to 3.57 Å away), and lies 0.8 Å off the site.", "The defect's own relaxation in DD-RSH-CAM gained 0.22 eV at +3, 0.17 eV at +2 and 0.05 eV at +1.", "The following capture's numbers are only for information, and aren't settled, since one of its two states isn't counted as stable. At a charge of +3 the defect can capture an electron from the conduction-band bottom, which frees 3.09 eV. Of that relaxation, 0.33 eV is the correction for the cell's size, mostly for the ions' polarisation beyond it. The motion and its forces are only those within the cell. By the forces that set off that motion, the phonons' mean energy is 47 meV, and so the Huang–Rhys factor is 49. That makes the band 0.77 eV wide at half its height in the cold, and 0.91 eV at 300 K. The two states' parabolas cross 0.07 eV up, which is the classical barrier to capture without light. Any error in DD-RSH-CAM's gap passes into these energies. This capture is at the level (+3/+2), 1.23 eV above the valence-band top and 3.09 eV below the conduction-band bottom. That isn't among the levels above, since the state at a charge of +2 misses being stable by 0.09 eV where it comes nearest. In that state, with one unpaired electron and 43% of the atoms' spin on one Sb, it has 4 O at 1.99 Å, where Ba had 12 O at 2.77 to 2.95 Å (of which 8 O are now 3.02 to 3.70 Å away), and lies 0.9 Å off the site."]}, "run_times": ["HSE06 single point, with a search for lower states, in our DFT code, 2 runs (60 atoms): 219 to 700 s each on 8 vCPUs (AMD EPYC, Intel Xeon).", "HSE06 relaxation, with a search for lower states, in our DFT code, 4 runs (60 atoms): 163 to 1,052 s each on 8 vCPUs (AMD EPYC).", "HSE06 band edges of the host in our DFT code (5 atoms): 8 s on 16 vCPUs (AMD EPYC).", "HSE06 relaxation of the host's own cell in our DFT code (5 atoms): 14 s on 8 vCPUs (AMD EPYC).", "HSE06 band edges of the host in our DFT code (5 atoms): 40 s on 8 vCPUs (Intel Xeon).", "DD-RSH-CAM single point, with a search for lower states, in our DFT code, 2 runs (60 atoms): 339 to 351 s each on 8 vCPUs (AMD EPYC).", "DD-RSH-CAM relaxation, with a search for lower states, in our DFT code, 4 runs (60 atoms): 299 to 1,826 s each on 8 vCPUs (AMD EPYC).", "DD-RSH-CAM band edges of the host in our DFT code (5 atoms): 9 s on 16 vCPUs (AMD EPYC).", "DD-RSH-CAM relaxation of the host's own cell in our DFT code (5 atoms): 21 s on 8 vCPUs (AMD EPYC).", "DD-RSH-CAM band edges of the host in our DFT code (5 atoms): 21 s on 8 vCPUs (AMD EPYC).", "HSE06 single point of a reference in our DFT code, 2 runs (1 to 2 atoms): 19 to 36 s each on 8 vCPUs (AMD EPYC).", "r²SCAN single point, with a search for lower states, in our DFT code, 3 runs (60 atoms): 29 to 80 s each on 8 vCPUs (AMD EPYC, Intel Xeon).", "r²SCAN single point of a reference in our DFT code, 2 runs (1 to 2 atoms): 2 to 5 s each on 8 vCPUs (AMD EPYC).", "G₀W₀ of the host in our DFT code (5 atoms): 9 s on 16 vCPUs (AMD EPYC).", "G₀W₀ of a doped supercell in our DFT code, 2 runs (60 atoms): 55 to 88 s each on 16 vCPUs (AMD EPYC, Intel Xeon)."]}